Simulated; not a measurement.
{"formula": "NiAu5Zn4", "space_group": "P4/mmm", "property": "plasma frequency and Fermi velocity", "method": {"name": "r²SCAN", "program": "The DFT code and BoltzTraP2 26.3.1", "known_error": "In our tests on 28 metals, its plasma frequencies missed the measured ones by 13% in the median and were mostly too high, most of all in the magnets Fe and FeSn, at 1.7 and 2.6 times the measured."}, "notes": ["BoltzTraP2 interpolated the bands from 2189 irreducible k-points. The sums over the Fermi surface are at 300 K, without spin–orbit coupling. The plasma frequency is Drude's, unscreened. All electrons are taken to have one mean free path λ, which isn't calculated. Correlations that make electrons heavier are left out."], "values": {"plasma_frequency_eV": 7.49, "rms_fermi_velocity_1e5_m_per_s": 10.1, "resistivity_times_mean_free_path_1e-16_ohm_m2": 9.31, "lowest_plasma_frequency_eV": 7.16, "highest_plasma_frequency_eV": 7.65, "resistivity_times_mean_free_path_along_best_axis_1e-16_ohm_m2": 8.68, "resistivity_times_mean_free_path_along_worst_axis_1e-16_ohm_m2": 10.9}, "structure": {"cell": {"a": 3.089, "c": 15.963}, "sites": [["Ni", "1a", 0, 0, 0], ["Au", "1d", 0.5, 0.5, 0.5], ["Au", "2h", 0.5, 0.5, 0.094], ["Au", "2h", 0.5, 0.5, 0.2956], ["Zn", "2g", 0, 0, 0.1909], ["Zn", "2g", 0, 0, 0.398]], "relaxed_in": "r²SCAN", "starting_structure": "a calculated one from the Alexandria database"}, "ground_state": {"method": "r²SCAN", "program": "dft", "energy_above_hull_meV_per_atom": 47, "magnetic_order": "none"}, "notes_on_the_results": {"notes": ["The plasma frequency is 7.65 eV in the ab plane and 7.16 along c, with a root mean square of 7.49. On their own k-mesh, these sums have 0.32 states per eV and atom at the Fermi level.", "The resistivity times λ is 8.68 × 10⁻¹⁶ Ω m² in the ab plane and 10.9 along c, with a harmonic mean of 9.31."]}, "run_times": {"this_property": ["r²SCAN single point with band energies (10 atoms, 324 k-points, bands at 63 k-points): 24 s on 4 vCPUs (AMD EPYC).", "r²SCAN single point with band energies, 9 runs (10 atoms, 324 k-points): from 12 s (bands at 144 k-points) to 29 s (bands at 1,095 k-points) on 16 vCPUs (AMD EPYC), summing to 3.2 min.", "BoltzTraP2, band interpolation and Boltzmann transport, 5 runs (10 atoms, 9 bands): from 20 s (63 irreducible k-points) to 59 s (2,189 irreducible k-points) on 4 vCPUs (AMD EPYC), summing to 2.8 min.", "Together these used 64 vCPU-minutes."]}}